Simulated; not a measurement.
{"formula": "BiTeI", "space_group": "P2_1/m", "property": "point defect", "of": {"defect": "Bi on Te's site"}, "method": {"name": "HSE06 supercell at one k-point, with the atoms held where r²SCAN+rVV10 left them after a search in PBEsol, and corrected for its size", "program": "VASP 6.6.1, with our DFT code for the band gap and the permittivities, and pydefect 0.10.1 for the correction"}, "notes": ["Charges from +3 to −1 were calculated, in a supercell of 48 atoms whose images lie 13.5 Å apart. There, at one mean-value k-point, away from Γ, VASP relaxed 17 defect structures with PBEsol, and then, with r²SCAN+rVV10, the best at each charge that the defect held. A relaxation stops, often at its first step in the second functional, once it is predicted to gain under 4 meV more in the first or 8 meV in the second, and that gain is counted. One that runs out of steps may have up to 50 meV left. The size correction (after Kumagai and Oba) uses a static permittivity of 8 to 36 by axis.", "Only the nearest neighbours are listed, so longer bonds may be left out.", "The remaining notes are on the crystal's structure and ground state.", "Without spin–orbit coupling, the gap in r²SCAN+rVV10 of a compound of Pb, Bi or Po can be far wider than the real one, as it is in PbTe and Bi₂Te₃.", "With spin–orbit coupling a gap in r²SCAN+rVV10 is usually too narrow, so it needn't be nearer the real one than the gap without."], "values": {"host_band_gap_eV": 1.73, "stable_charges": [3, 0, -1], "further_charges_may_be_stable": true, "transition_levels": [{"charges": "+3/0", "above_valence_band_eV": 0.35, "below_conduction_band_eV": 1.38}, {"charges": "0/-1", "above_valence_band_eV": 0.58, "below_conduction_band_eV": 1.15}]}, "structure": {"cell": {"a": 6.97, "b": 4.36, "c": 7.677, "beta": 90.81}, "sites": [["Bi", "2e", 0.0129, 0.25, 0.2288], ["Te", "2e", 0.7359, 0.25, 0.9208], ["I", "2e", 0.273, 0.25, 0.5887]], "relaxed_in": "r²SCAN+rVV10", "starting_structure": "a calculated one from the Alexandria database"}, "ground_state": {"method": "r²SCAN+rVV10", "program": "our DFT code", "energy_above_hull_meV_per_atom": 10, "magnetic_order": "none"}, "notes_on_the_results": {"notes": ["VASP then ran HSE06 on six of the defect's structures and on the perfect cell, with the atoms held. Those are the states that were stable in r²SCAN or might become so, and the hybrid hasn't tested any other charge. The valence-band top is the perfect cell's highest level, moved by r²SCAN's step from its k-point to the true top, and the gap of 1.7 eV is HSE06's by our DFT code. These values leave out spin–orbit coupling, which narrows the ground state's gap by 1.02 eV.", "As the Fermi level rises through the gap, the defect's charge goes from +3 to 0, then −1. (+3/0) lies 0.35 eV above the valence-band top and 1.38 eV below the conduction-band bottom. It takes more than one electron at once (negative U), and there the charge +2 lies 0.13 eV higher and +1 lies 0.05 eV higher. (0/−1) lies 0.58 eV above the valence-band top and 1.15 eV below the conduction-band bottom.", "Counting from the valence-band top, the study from r²SCAN+rVV10's energies, in the same gap, has (+3/0) at 0.29 eV; (0/−1) at 0.61 eV.", "At a charge of −1, it has 3 Bi at 3.07 Å, where Te had 3 Bi at 3.03 Å, and lies 0.3 Å off the site. At a charge of 0, with one unpaired electron and 49% of the atoms' spin on one Bi, it has 3 Bi at 3.11 to 3.16 Å and 1 I at 3.77 Å, where Te had 3 Bi at 3.03 Å, and lies 0.3 Å off the site. At a charge of +3, it has 2 Te at 2.95 Å and 1 I at 3.08 Å, where Te had 3 Bi at 3.03 Å (of which 3 Bi are now 3.77 to 4.19 Å away), and lies 1.6 Å off the site.", "The remaining notes are on the crystal's structure and ground state.", "The crystal lies 10 meV per atom above another structure of this formula, one from the Materials Project in space group P3m1."], "on_the_method": {"known_error": "This sort of defect wasn't checked systematically, but donors' levels deeper than 0.1 eV were 0.3 eV from measured ones on average, and anion vacancies' 0.5 eV."}}, "run_times": {"this_property": ["Our DFT code, r²SCAN single point, 2 runs (6 atoms): 10 s (48 k-points) and 14 s (168 k-points) on 4 vCPUs (Intel Xeon).", "Our DFT code, r²SCAN single point with band energies, 4 runs (6 atoms): from 11 s (105 k-points, bands at 4 k-points) to 26 s (48 k-points, bands at 95 k-points) on 4 vCPUs (Intel Xeon), summing to 65 s.", "Our DFT code, HSE06 single point with band energies (6 atoms, 48 k-points, bands at 5 k-points): 60 s on 16 vCPUs (AMD EPYC).", "Our DFT code, r²SCAN DFPT Γ-point phonons, permittivity and Born charges with their ground state (6 atoms, 72 k-points, 270-point k-mesh for the density and further k-points of its own for the field's response): 55 s on 16 vCPUs (AMD EPYC).", "pydefect, finite-size charge corrections, 28 runs: 2 to 5 s each on 4 vCPUs, summing to 93 s.", "Its runs, timed or not, include those on the perfect crystal, and the semilocal search for the defect's structures."]}}